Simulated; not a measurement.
{"formula": "Ce2CoNi2", "space_group": "C2/m", "property": "plasma frequency and Fermi velocity", "method": {"name": "r²SCAN", "program": "The DFT code and BoltzTraP2 26.3.1", "known_error": "In our tests on 28 metals, its plasma frequencies missed the measured ones by 13% in the median and were mostly too high, most of all in the magnets Fe and FeSn, at 1.7 and 2.6 times the measured."}, "notes": ["BoltzTraP2 interpolated the bands from 1692 irreducible k-points. The sums over the Fermi surface are at 300 K, without spin–orbit coupling. The plasma frequency is Drude's, unscreened. All electrons are taken to have one mean free path λ, which isn't calculated. Correlations that make electrons heavier are left out.", "These are the figures of the magnetic order that is given, and can change much with that order.", "Where Ce's 4f states lie at the Fermi level, their correlation can make the real velocity and plasma frequency far lower.", "The remaining notes are on the crystal's structure and ground state.", "r²SCAN leaves the 4f electron of trivalent Ce at the Fermi level, which can make an insulator a metal. A partly filled 4f shell has several states in r²SCAN, and a calculation can end in one that is up to 0.1 eV per atom above the lowest. r²SCAN puts the magnetic metals Cr, Fe and Co too low in energy beside many of their compounds, so one that has been made can seem unstable, most of all where that element is among its competing phases.", "r²SCAN can give a metal moments that are too large, or that the real one lacks, and can choose the wrong order."], "caution": "The crystal's structure or ground state is in some doubt; see the notes after the results.", "values": {"plasma_frequency_eV": 2.3, "rms_fermi_velocity_1e5_m_per_s": 2.06, "resistivity_times_mean_free_path_1e-16_ohm_m2": 21.1, "lowest_plasma_frequency_eV": 1.77, "highest_plasma_frequency_eV": 2.8, "resistivity_times_mean_free_path_along_best_axis_1e-16_ohm_m2": 14.9, "resistivity_times_mean_free_path_along_worst_axis_1e-16_ohm_m2": 32.9, "spin_polarisation_of_current_percent": 23}, "structure": {"cell": {"a": 8.382, "b": 4.512, "c": 4.821, "beta": 109.1}, "sites": [["Ce", "4i", 0.1779, 0, 0.699], ["Co", "2a", 0, 0, 0], ["Ni", "4i", 0.4708, 0, 0.7426]], "relaxed_in": "r²SCAN", "starting_structure": "a calculated one from the Alexandria database"}, "ground_state": {"method": "r²SCAN", "program": "dft", "energy_above_hull_meV_per_atom": 63, "magnetic_order": "ferrimagnetic", "kind_of_order_is_decided_in_this_method": false}, "notes_on_the_results": {"notes": ["The plasma frequency is 2.80 eV at 4° from c, 2.21 at 4° from the normal to the bc plane and 1.77 along b, with a root mean square of 2.30.", "The resistivity times λ is 14.9 × 10⁻¹⁶ Ω m² at 3° from c, 22.4 at 3° from the normal to the bc plane and 32.9 along b, with a harmonic mean of 21.1.", "The mean plasma frequency is 1.81 eV for the majority spin and 1.43 eV for the minority spin, which add in squares. In these sums the two spins have 0.31 and 0.51 states per eV and atom, with root-mean-square velocities of 2.65 and 1.62 × 10⁵ m/s. With one relaxation time, the current's spin polarisation is 23%, in favour of the majority spin.", "The remaining notes are on the crystal's structure and ground state.", "The magnetic order is undecided, since the lowest states are too close to rank with confidence."]}, "run_times": {"this_property": ["r²SCAN single point with band energies, 7 runs (5 atoms, 1,080 k-points, spin-polarised): from 11 s (bands at 226 k-points) to 18 s (bands at 564 k-points) on 16 vCPUs (AMD EPYC), summing to 98 s.", "BoltzTraP2, band interpolation and Boltzmann transport, 3 runs (5 atoms, 11 bands): from 5 s (226 irreducible k-points) to 16 s (1,692 irreducible k-points) on 4 vCPUs (AMD EPYC), summing to 29 s.", "Together these used 28 vCPU-minutes."]}}